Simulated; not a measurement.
{"formula": "Na3ErY2S6", "space_group": "C2/m", "property": "Bader charges", "method": {"name": "r²SCAN, with Bader's analysis of the density", "program": "our DFT code", "known_error": "In our tests on ten compounds of lanthanides with 4f in the core, our DFT code's charge on the lanthanide was 0.03 to 0.08 e higher than VASP's, and no other element's differed by more."}, "notes": ["A Bader charge is not an oxidation state: in a salt it's usually smaller, and in an alloy it also counts how the atoms share the space.", "Our own script averages the atoms' charges, and gives any maximum of the density on a bond between two like atoms of a non-metal or metalloid to those atoms.", "The remaining notes are on the crystal's structure and ground state.", "Er is calculated as trivalent, with its 4f electrons held in the core, so their moment and levels are left out. Its PAW file is pslibrary's, regenerated with an added f projector that was set by agreement with VASP.", "The gap in r²SCAN is usually too narrow, but the 4f levels that are left out, above all Pr's and Tb's, can really lie inside a wide gap, and make the real one narrower still."], "structure": {"cell": {"a": 6.86, "b": 11.884, "c": 6.998, "beta": 109.08}, "sites": [["Na", "2a", 0, 0, 0], ["Na", "4g", 0, 0.3333, 0], ["Er", "2d", 0, 0.5, 0.5], ["Y", "4h", 0, 0.1666, 0.5], ["S", "4i", 0.2452, 0, 0.7277], ["S", "8j", 0.2413, 0.3346, 0.7278]], "relaxed_in": "r²SCAN", "starting_structure": "a calculated one from the Alexandria database"}, "values": {"mean_charges_e": {"Na": 0.87, "Er": 1.98, "Y": 2.03, "S": -1.44}, "mean_basin_volumes_Å3": {"Na": 9.3, "Er": 14.7, "Y": 14.3, "S": 33.1}}, "ground_state": {"method": "r²SCAN", "program": "our DFT code", "energy_above_hull_meV_per_atom": 0, "magnetic_order_without_4f_moments": "none"}, "run_times": {"this_property": ["Our DFT code, r²SCAN single point with Bader charges (12 atoms, 160 k-points): 49 s on 4 vCPUs (Intel Xeon)."]}}